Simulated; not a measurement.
{"formula": "In6S7", "space_group": "P2_1/m", "property": "point defect", "of": {"defect": "O on S's site", "site": ["S", "2e", 0.2381, 0.25, 0.2286]}, "method": {"name": "r²SCAN supercell at one k-point, searched from several starting structures in PBEsol, corrected for its size, and set against HSE06's band edges", "program": "VASP 6.6.1, with our DFT code for the band edges and the permittivity, and pydefect 0.10.1 for the correction", "known_error": "This sort of defect wasn't checked systematically, but donors' levels deeper than 0.1 eV were 0.4 eV from measured ones on average, and anion vacancies' 0.6 eV; formation energies were 0.5 eV off for Schottky and Frenkel pairs, nearly all in halides, and a like calculation of neutral oxygen vacancies was 0.8 eV off."}, "notes": ["An electron that might trap itself beside it wasn't sought. Only the nearest neighbours are listed, so longer bonds may be left out."], "caution": "Some of these results are doubtful; see the notes after them.", "structure": {"cell": {"a": 9.168, "b": 3.906, "c": 17.39, "beta": 101.98}, "sites": [["In", "2e", 0.0239, 0.25, 0.1035], ["In", "2e", 0.0711, 0.25, 0.6238], ["In", "2e", 0.327, 0.25, 0.9689], ["In", "2e", 0.4719, 0.25, 0.7768], ["In", "2e", 0.6442, 0.25, 0.4531], ["In", "2e", 0.8172, 0.25, 0.6875], ["S", "2e", 0.1163, 0.25, 0.8485], ["S", "2e", 0.1671, 0.25, 0.4971], ["S", "2e", 0.2381, 0.25, 0.2286], ["S", "2e", 0.537, 0.25, 0.0894], ["S", "2e", 0.5583, 0.25, 0.5898], ["S", "2e", 0.7511, 0.25, 0.324], ["S", "2e", 0.8313, 0.25, 0.9675]], "relaxed_in": "r²SCAN", "starting_structure": "a measured one from the Crystallography Open Database"}, "values": {"stable_charges": null, "transition_levels": null, "formation_energy_with_fermi_level_at_valence_band_top_eV": null, "formation_energy_with_fermi_level_in_mid_gap_eV": null}, "ground_state": {"method": "r²SCAN", "program": "our DFT code", "energy_above_hull_meV_per_atom": 23, "magnetic_order": "none"}, "notes_on_the_results": {"notes": ["Charges from +2 to −2 were calculated, in a supercell of 78 atoms whose images lie 10.0 Å apart. There, at one mean-value k-point, away from Γ, VASP relaxed 17 defect structures with PBEsol, and then, with r²SCAN, the best at each charge that the defect held. A relaxation stops, often at its first step in the second functional, once it is predicted to gain under 4 meV more in the first or 8 meV in the second, and that gain is counted. One that runs out of steps may have up to 50 meV left. The size correction (after Kumagai and Oba) uses a static permittivity of 20 to 69 by axis, from our DFT code's perturbation theory with r²SCAN. That functional gives this crystal a direct gap of only 0.46 eV, so the permittivity is a rough one, from a coarse k-mesh that avoids the points of high symmetry. Of three sites it is on the one that is lowest at a charge of 0, by 0.04 and 0.27 eV in PBEsol. Its other charges were started only there, and on another site its levels may differ. Of the seven sites that S has, only three were calculated.", "The band edges are HSE06's, by our DFT code, 0.8 eV apart. Aligned by the mean electrostatic potential, HSE06's valence-band top lies 0.22 eV below r²SCAN's, and its conduction-band bottom 0.12 eV above r²SCAN's, whose gap is 0.46 eV with the supercell's settings. Unless it is said below, a deep level stays put while those edges move, so its depth changes by that edge's shift.", "The defect's levels aren't settled, since not every starting structure settled in the search for a distortion that traps a hole there.", "What follows is what came out all the same, and none of it is settled. As the Fermi level rises through the gap, the defect's charge goes from +2 to 0. (+2/0) lies 0.22 eV above the valence-band top and 0.58 eV below the conduction-band bottom. It takes more than one electron at once (negative U), and there the charge +1 lies 0.25 eV higher.", "At a charge of 0, it has 3 In at 2.15 to 2.22 Å, where S had 3 In at 2.55 to 2.61 Å, and lies 0.5 Å off the site. At a charge of +2, it has 3 In at 2.14 to 2.20 Å, where S had 3 In at 2.55 to 2.61 Å, and lies 0.5 Å off the site, and one In atom has moved 1.2 Å towards the defect's site.", "Formation energy, not settled: 0.81 eV with the Fermi level in mid-gap (0.37 eV at the valence-band top and 0.81 eV at the conduction-band bottom), under the conditions of growth that favour the defect most, with chemical potentials, counted from the elements at 0 K, of −2.81 eV for O and −1.01 eV for S, in equilibrium with solid InS (structure by analogy) and solid In₂O₃ from the Materials Project. These energies put the crystal 23 meV per atom above its competing phases of other formulas, which is within the functional's error, so it is taken as level with them, which narrows the chemical potentials' range or fixes them.", "At a charge of +1 the defect can capture a hole from the valence-band top, which frees 0.48 eV. Its luminescence isn't settled, since with the atoms held the charge of +2 didn't stay on the defect, so these numbers are only for information. The atoms then move, by 5.4 amu^½ Å in mass-weighted distance, and give 0.55 eV to phonons, which is more than that, so it gives off no light. Of that relaxation, 0.13 eV is the correction for the cell's size, mostly for the ions' polarisation beyond it. The motion and its forces are only those within the cell. By the forces that set off that motion, the phonons' mean energy is 16 meV, and so the Huang–Rhys factor is 34. The two states' parabolas cross 0.00 eV up, which is the classical barrier to capture without light. Any error in HSE06's gap passes into these energies. This capture is at the level (+2/+1), 0.48 eV above the valence-band top and 0.33 eV below the conduction-band bottom. That isn't among the levels above, since the state at a charge of +1 misses being stable by 0.25 eV where it comes nearest. In that state, with one unpaired electron and 39% of the atoms' spin on one In, it has 3 In at 2.15 to 2.20 Å, where S had 3 In at 2.55 to 2.61 Å, and lies 0.5 Å off the site, and one In atom has moved 0.8 Å towards the defect's site.", "That near the valence-band top, and at so high a charge, (+2/0) may not lie in the gap at all, given the error of the correction for the cell's size. Not every starting structure settled in the search for a distortion that traps a hole at a charge of 0, so a lower state at a charge of +1 may have been missed.", "The remaining notes are on the crystal's structure and ground state.", "In r²SCAN, a gap as narrow as this crystal's is often half the real one, or less."]}, "run_times": {"this_property": ["Our DFT code, r²SCAN single point (26 atoms, 16 k-points): 12 s on 4 vCPUs (AMD EPYC).", "Our DFT code, r²SCAN single point (26 atoms, 72 k-points): 11 s on 16 vCPUs (AMD EPYC).", "Our DFT code, HSE06 single point with band energies (26 atoms, 30 k-points, bands at 2 k-points): 4.8 min on 32 vCPUs (AMD EPYC).", "Our DFT code, r²SCAN single point with band energies (26 atoms, 42 k-points, bands at 4 k-points): 11 s on 16 vCPUs (AMD EPYC).", "Our DFT code, r²SCAN DFPT permittivity and Born charges with their ground state (26 atoms, 18 k-points): 5.8 min on 16 vCPUs (AMD EPYC).", "Our DFT code, r²SCAN DFPT Γ-point phonons with their ground state (26 atoms, 18 k-points): 45 min on 16 vCPUs (AMD EPYC).", "pydefect, finite-size charge corrections, 21 runs: 2 to 11 s each on 4 vCPUs (AMD EPYC), summing to 77 s.", "Its runs, timed or not, include those on the perfect crystal, and any on an element, but not those behind its hull of competing phases."]}}